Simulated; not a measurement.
{"material": "amorphous Al₀.₈Hf₀.₂O₁.₆ on monolayer WSe₂", "family": "amorphous insulators on monolayer channels", "design": {"channel": "WSe2", "host": "Al", "guest": "Hf", "share": 0.2, "nitrogen": 0}, "what": "one periodic stack of amorphous Al₀.₈Hf₀.₂O₁.₆ and monolayer WSe₂, with two interfaces", "formula": "Al44Hf11W12H8O92Se24", "method": "A stack is periodic, with one perfect trigonal prismatic sheet of 12 formula units between the two faces of a film of the insulator. The film was melted and quenched alone by the learned potential PET-MAD, with every mass set to 25 u, and four hydrogens on each face, which extra anions balance (two H₂O in an oxide). Restraints kept it within 21 Å, the anions apart, and each hydrogen on an anion near its face. That potential, with D3's dispersion, laid the sheet on the film and set the stack's height. Then r²SCAN+rVV10 relaxed its atoms for up to about eight steps at Γ, and r²SCAN at one other k-point lined up the sheet and the film's middle by the potentials at their atoms. The insulator's edges are medians over 6 cells of the glass alone, which PET-MAD quenched and r²SCAN relaxed. They are from PBE0 with 1/ε∞ of exact exchange, in one snapshot of PET-MAD's zero-point and 300 K vibrations. The sheet is cut from the 2H crystal, as r²SCAN+rVV10 relaxes that. Its edges are the free sheet's in HSE06, each moved as spin–orbit coupling moves r²SCAN's. The code is our DFT code, but for the crystal, the spin–orbit shifts and the glass's ε∞, which are VASP's.", "check_against_measurements": {"summary": "This method failed its check, against 20 barriers for holes by photoemission on MoS₂ and WS₂ of one or more layers. A change of insulator was 1.31 eV off (root mean square), where 0.5 was allowed and predicting no change gives 1.28. The values were 1.0 eV off, and the worst, one each of TiO₂ and ZnO, 2.5 eV. Three changes of channel on silica were 0.95 eV off, against 0.57. Six conduction edges by internal photoemission were from 0.4 eV too low to 1.4 eV too high. These figures are from before hydrogen was tethered to the anions in the melt. The channel's gap, which the barrier for electrons subtracts, is unchecked, as are the density, the permittivity and the bonds.", "properties": {}}, "caveats": ["The barriers rest on the dipoles of the film's faces, which the potential and the assumed amount of hydrogen set, and the standard errors leave that out. The potential feels no long-range field, and nothing keeps a film unpolarised. So a stack's barriers are for the film's middle, between faces whose own can differ by 2 eV. An insulator that is grown on a sheet may meet it quite differently, and its screening of the sheet's gap isn't included.", "A stack has a gap if r²SCAN gives it over 0.3 eV at its one k-point. The others are averaged in, and the mean is unsound if they are the majority.", "By our own rule, a cell is partly crystallised if its cations' strongest Bragg peak is over half a perfect crystal's. Glassy ones have 0.15 to 0.4 of it, and some lie between.", "The hybrid's gaps of these glasses can miss those of real films by about 2 eV either way. Silica's is 9.9 eV against a measured 8.9 (Afanas'ev and Stesmans, 2000).", "The quick quench leaves defects in some films, such as molecules of water, or silicon with under four anions."], "this_stack": {"electron_barrier_ev": 1.197, "hole_barrier_ev": 4.12, "r2scan_gap_at_one_k_point_ev": 2.304}, "mean_of_all_stacks": {"electron_barrier_ev": 1.613, "hole_barrier_ev": 3.702, "percent_with_a_gap": 100.0}, "partly_crystallised": false, "strongest_bragg_peak_of_the_cations": 0.159, "closest_pair_across_without_hydrogen": {"atoms": "Se–O", "angstrom": 3.08}, "hydrogens_on_no_anion": 0, "oxygens_with_two_or_more_hydrogens": 1, "quench_ps": 14.4, "structure_from_learned_potential": {"lattice_angstrom": [[11.424, 0.0, 0.0], [-5.712, 9.894, 0.0], [0.0, 0.0, 28.069]], "sites_fractional": [["W", 0.1597, 0.6507, 0.0572], ["Se", 0.8273, 0.3186, 0.9976], ["Se", 0.8272, 0.3183, 0.1159], ["W", 0.3266, 0.9842, 0.0568], ["Se", 0.9938, 0.6512, 0.9978], ["Se", 0.9933, 0.6515, 0.1165], ["W", 0.1608, 0.1515, 0.0567], ["Se", 0.8271, 0.8176, 0.9974], ["Se", 0.8267, 0.8177, 0.1163], ["W", 0.3273, 0.4847, 0.0569], ["Se", 0.9943, 0.1519, 0.9976], ["Se", 0.9933, 0.1515, 0.1153], ["W", 0.4931, 0.8167, 0.0565], ["Se", 0.161, 0.4852, 0.9976], ["Se", 0.1607, 0.4845, 0.1163], ["W", 0.4943, 0.3187, 0.0569], ["Se", 0.1603, 0.9843, 0.9977], ["Se", 0.1604, 0.9851, 0.1161], ["W", 0.6604, 0.6511, 0.0568], ["Se", 0.3276, 0.3182, 0.9976], ["Se", 0.3272, 0.318, 0.1161], ["W", 0.8275, 0.9838, 0.0567], ["Se", 0.4937, 0.6508, 0.9973], ["Se", 0.4937, 0.6514, 0.1161], ["W", 0.661, 0.1515, 0.0567], ["Se", 0.3257, 0.8167, 0.998], ["Se", 0.3274, 0.818, 0.116], ["W", 0.8268, 0.485, 0.057], ["Se", 0.4938, 0.1509, 0.9978], ["Se", 0.4939, 0.1512, 0.1158], ["W", 0.9932, 0.8177, 0.057], ["Se", 0.6606, 0.4847, 0.9975], ["Se", 0.6602, 0.4849, 0.1164], ["W", 0.9943, 0.3191, 0.0567], ["Se", 0.6615, 0.9845, 0.9981], ["Se", 0.6597, 0.9828, 0.1152], ["O", 0.9191, 0.9933, 0.5856], ["Al", 0.1844, 0.3953, 0.6173], ["O", 0.5966, 0.8158, 0.822], ["O", 0.4725, 0.0549, 0.5196], ["Al", 0.8936, 0.2265, 0.4773], ["Al", 0.1617, 0.8774, 0.577], ["O", 0.5652, 0.7627, 0.2922], ["O", 0.4696, 0.1784, 0.6611], ["O", 0.9409, 0.1912, 0.5349], ["Al", 0.9788, 0.1271, 0.2632], ["Al", 0.3429, 0.4645, 0.391], ["O", 0.3776, 0.7646, 0.7104], ["Al", 0.0955, 0.1728, 0.6845], ["O", 0.1516, 0.5719, 0.7822], ["O", 0.9913, 0.9977, 0.6888], ["Al", 0.8036, 0.6751, 0.3396], ["O", 0.1829, 0.7517, 0.5509], ["Al", 0.3684, 0.3238, 0.4697], ["O", 0.4891, 0.4841, 0.2632], ["O", 0.9888, 0.6316, 0.4538], ["Al", 0.464, 0.3341, 0.7959], ["Hf", 0.0327, 0.8282, 0.4395], ["O", 0.1908, 0.2237, 0.484], ["O", 0.0749, 0.8485, 0.8012], ["Al", 0.9486, 0.9499, 0.3566], ["O", 0.1711, 0.6879, 0.6633], ["O", 0.9015, 0.2192, 0.285], ["O", 0.2727, 0.4747, 0.6695], ["Hf", 0.4447, 0.8194, 0.8506], ["O", 0.7052, 0.9171, 0.7265], ["Al", 0.5832, 0.8002, 0.556], ["Al", 0.0362, 0.546, 0.6335], ["O", 0.2225, 0.5691, 0.4931], ["Hf", 0.992, 0.2685, 0.3523], ["O", 0.6833, 0.2811, 0.2899], ["O", 0.7218, 0.2876, 0.6965], ["O", 0.4691, 0.437, 0.6494], ["Al", 0.621, 0.1515, 0.6542], ["O", 0.2666, 0.3347, 0.5781], ["Al", 0.477, 0.8438, 0.3154], ["Al", 0.5644, 0.9871, 0.4884], ["O", 0.3571, 0.1601, 0.7905], ["O", 0.0162, 0.2273, 0.7257], ["O", 0.6197, 0.7112, 0.5109], ["O", 0.4108, 0.6023, 0.4307], ["O", 0.6105, 0.313, 0.3913], ["O", 0.6361, 0.3757, 0.8049], ["O", 0.0599, 0.0187, 0.4082], ["Hf", 0.2814, 0.48, 0.8211], ["O", 0.0252, 0.1067, 0.3215], ["Al", 0.7475, 0.6752, 0.4913], ["Al", 0.5516, 0.8438, 0.6929], ["Al", 0.3237, 0.8572, 0.671], ["Al", 0.8257, 0.4851, 0.4771], ["O", 0.8195, 0.9808, 0.2457], ["Hf", 0.7683, 0.395, 0.7571], ["O", 0.2916, 0.935, 0.6208], ["O", 0.9373, 0.4017, 0.4691], ["O", 0.5031, 0.8532, 0.3783], ["Al", 0.8378, 0.881, 0.7136], ["O", 0.2665, 0.9504, 0.7084], ["Al", 0.8899, 0.2697, 0.6999], ["Al", 0.6186, 0.4746, 0.3936], ["O", 0.645, 0.9689, 0.5419], ["O", 0.984, 0.7905, 0.5948], ["Hf", 0.1107, 0.141, 0.5594], ["O", 0.2152, 0.6473, 0.4028], ["O", 0.7977, 0.2387, 0.3696], ["Al", 0.3168, 0.0301, 0.4931], ["Al", 0.8437, 0.6226, 0.5857], ["O", 0.8263, 0.8167, 0.7709], ["Al", 0.3891, 0.7455, 0.4213], ["O", 0.4407, 0.3975, 0.4128], ["Hf", 0.2078, 0.5758, 0.7147], ["Al", 0.4281, 0.5132, 0.703], ["O", 0.1858, 0.3174, 0.3885], ["O", 0.46, 0.8114, 0.4771], ["O", 0.5059, 0.296, 0.5652], ["Al", 0.2363, 0.6372, 0.5506], ["O", 0.5315, 0.056, 0.4292], ["O", 0.1125, 0.1958, 0.2251], ["O", 0.8017, 0.5745, 0.5261], ["Hf", 0.6804, 0.0413, 0.3906], ["O", 0.6207, 0.5983, 0.3523], ["O", 0.3065, 0.7515, 0.3072], ["Al", 0.9093, 0.7298, 0.7907], ["O", 0.4106, 0.4194, 0.8321], ["Al", 0.5039, 0.5919, 0.3073], ["Al", 0.5913, 0.2161, 0.5454], ["O", 0.6747, 0.1848, 0.5914], ["Al", 0.4399, 0.3002, 0.6857], ["O", 0.9645, 0.1996, 0.4254], ["Al", 0.5595, 0.2163, 0.4428], ["O", 0.8598, 0.0653, 0.8081], ["Hf", 0.2611, 0.9675, 0.7797], ["O", 0.1055, 0.3218, 0.8235], ["O", 0.8733, 0.3024, 0.767], ["Al", 0.7408, 0.9108, 0.7905], ["O", 0.6316, 0.0067, 0.308], ["O", 0.35, 0.5486, 0.338], ["O", 0.2263, 0.9067, 0.452], ["O", 0.485, 0.4051, 0.7357], ["O", 0.1454, 0.04, 0.6177], ["O", 0.1937, 0.0164, 0.535], ["O", 0.0617, 0.2266, 0.6283], ["O", 0.7877, 0.5179, 0.3511], ["Al", 0.7338, 0.8937, 0.3003], ["O", 0.6947, 0.1025, 0.2152], ["O", 0.0697, 0.456, 0.3377], ["O", 0.8991, 0.8235, 0.4831], ["O", 0.3434, 0.5361, 0.7529], ["O", 0.5044, 0.9361, 0.9071], ["O", 0.8888, 0.5885, 0.7597], ["O", 0.6798, 0.3052, 0.4905], ["O", 0.3259, 0.6309, 0.8661], ["O", 0.8223, 0.7783, 0.6648], ["O", 0.2614, 0.1938, 0.6886], ["O", 0.6738, 0.605, 0.5955], ["O", 0.8377, 0.8193, 0.3057], ["Al", 0.0971, 0.5615, 0.4534], ["O", 0.432, 0.4644, 0.5071], ["Al", 0.2824, 0.0597, 0.6575], ["O", 0.7152, 0.55, 0.4455], ["O", 0.8846, 0.5189, 0.6148], ["O", 0.9399, 0.7893, 0.3756], ["Al", 0.4273, 0.6206, 0.4938], ["Hf", 0.7999, 0.0821, 0.5886], ["Al", 0.7247, 0.1638, 0.2737], ["Al", 0.1054, 0.178, 0.429], ["Al", 0.6647, 0.7082, 0.6393], ["O", 0.1347, 0.5053, 0.5921], ["Al", 0.2221, 0.6052, 0.3398], ["Al", 0.7328, 0.3459, 0.3451], ["O", 0.4097, 0.6666, 0.558], ["O", 0.0149, 0.4376, 0.6826], ["O", 0.7919, 0.9619, 0.3626], ["Al", 0.9684, 0.2238, 0.7884], ["O", 0.5201, 0.9688, 0.6658], ["O", 0.5495, 0.6808, 0.685], ["O", 0.7349, 0.0797, 0.4619], ["O", 0.4067, 0.1949, 0.4666], ["Hf", 0.4784, 0.4405, 0.5767], ["O", 0.655, 0.844, 0.6136], ["O", 0.7787, 0.6282, 0.8388], ["O", 0.796, 0.1389, 0.6565], ["Al", 0.968, 0.9124, 0.6302], ["O", 0.3686, 0.8978, 0.8075], ["H", 0.406, 0.4084, 0.2525], ["H", 0.1007, 0.2077, 0.192], ["H", 0.7693, 0.0141, 0.2256], ["H", 0.7193, 0.1661, 0.1894], ["H", 0.7196, 0.5291, 0.8291], ["H", 0.7164, 0.659, 0.8472], ["H", 0.5592, 0.0327, 0.9077], ["H", 0.0735, 0.5747, 0.7933]]}, "structure_after_r2scan": {"lattice_angstrom": [[11.424, 0.0, 0.0], [-5.712, 9.894, 0.0], [0.0, 0.0, 28.069]], "sites_fractional": [["W", 0.1681, 0.6155, 0.0497], ["Se", 0.8346, 0.2824, 0.9902], ["Se", 0.8353, 0.2828, 0.109], ["W", 0.3348, 0.9488, 0.0497], ["Se", 0.0016, 0.6157, 0.9901], ["Se", 0.0015, 0.6159, 0.1091], ["W", 0.1688, 0.1159, 0.0495], ["Se", 0.8349, 0.7824, 0.9901], ["Se", 0.835, 0.7821, 0.1092], ["W", 0.3347, 0.4491, 0.0495], ["Se", 0.0017, 0.1157, 0.9901], ["Se", 0.0017, 0.1159, 0.1087], ["W", 0.5013, 0.7824, 0.0495], ["Se", 0.1683, 0.4493, 0.9899], ["Se", 0.1683, 0.4491, 0.1091], ["W", 0.5017, 0.2833, 0.05], ["Se", 0.1686, 0.9492, 0.99], ["Se", 0.1682, 0.9491, 0.1091], ["W", 0.668, 0.6158, 0.0496], ["Se", 0.3353, 0.2827, 0.9901], ["Se", 0.3347, 0.2829, 0.1093], ["W", 0.835, 0.9487, 0.0498], ["Se", 0.5014, 0.6158, 0.9899], ["Se", 0.5013, 0.6157, 0.109], ["W", 0.6682, 0.1153, 0.0498], ["Se", 0.334, 0.7819, 0.9902], ["Se", 0.3349, 0.7823, 0.1092], ["W", 0.8346, 0.4494, 0.0497], ["Se", 0.5016, 0.1169, 0.9908], ["Se", 0.5014, 0.1158, 0.1093], ["W", 0.0017, 0.7825, 0.0496], ["Se", 0.668, 0.4492, 0.9901], ["Se", 0.6684, 0.4498, 0.1094], ["W", 0.0019, 0.2829, 0.0495], ["Se", 0.6692, 0.9488, 0.9904], ["Se", 0.6679, 0.948, 0.1092], ["O", 0.9096, 0.0028, 0.5873], ["Al", 0.1887, 0.4056, 0.6214], ["O", 0.5859, 0.8207, 0.8191], ["O", 0.4779, 0.0658, 0.5219], ["Al", 0.8961, 0.241, 0.4783], ["Al", 0.1586, 0.8841, 0.5778], ["O", 0.5669, 0.7748, 0.2952], ["O", 0.4665, 0.1925, 0.6591], ["O", 0.9517, 0.2152, 0.5357], ["Al", 0.9779, 0.1375, 0.2646], ["Al", 0.342, 0.4773, 0.3935], ["O", 0.3807, 0.7649, 0.7045], ["Al", 0.0878, 0.1763, 0.6853], ["O", 0.1411, 0.584, 0.7833], ["O", 0.9833, 0.0005, 0.6881], ["Al", 0.8054, 0.6855, 0.342], ["O", 0.1789, 0.7567, 0.5525], ["Al", 0.3657, 0.3292, 0.4703], ["O", 0.4969, 0.4937, 0.2684], ["O", 0.9888, 0.6439, 0.4534], ["Al", 0.4493, 0.3318, 0.7986], ["Hf", 0.036, 0.8429, 0.4417], ["O", 0.1885, 0.2306, 0.4857], ["O", 0.065, 0.8434, 0.799], ["Al", 0.9507, 0.9602, 0.3582], ["O", 0.1651, 0.6985, 0.6662], ["O", 0.9003, 0.23, 0.2866], ["O", 0.2754, 0.4804, 0.6745], ["Hf", 0.4399, 0.8276, 0.8501], ["O", 0.7061, 0.9327, 0.7236], ["Al", 0.5805, 0.7978, 0.5654], ["Al", 0.0367, 0.5559, 0.6356], ["O", 0.2205, 0.5795, 0.494], ["Hf", 0.9912, 0.2817, 0.3533], ["O", 0.6825, 0.289, 0.2913], ["O", 0.7145, 0.2954, 0.6973], ["O", 0.4897, 0.4694, 0.651], ["Al", 0.6176, 0.1612, 0.6543], ["O", 0.2711, 0.343, 0.5824], ["Al", 0.4803, 0.8576, 0.3182], ["Al", 0.571, 0.9931, 0.4956], ["O", 0.3377, 0.1591, 0.7933], ["O", 0.012, 0.2321, 0.7274], ["O", 0.6188, 0.7146, 0.517], ["O", 0.4132, 0.6159, 0.4328], ["O", 0.6081, 0.3232, 0.3922], ["O", 0.6206, 0.37, 0.8061], ["O", 0.0638, 0.0308, 0.4095], ["Hf", 0.2707, 0.4838, 0.8269], ["O", 0.0233, 0.1181, 0.3236], ["Al", 0.7493, 0.6852, 0.4938], ["Al", 0.5558, 0.8444, 0.6868], ["Al", 0.327, 0.867, 0.6707], ["Al", 0.8268, 0.4971, 0.4767], ["O", 0.819, 0.9901, 0.2488], ["Hf", 0.7559, 0.3947, 0.7591], ["O", 0.2895, 0.9436, 0.621], ["O", 0.9389, 0.4145, 0.4688], ["O", 0.5068, 0.8641, 0.3811], ["Al", 0.8274, 0.8817, 0.7123], ["O", 0.2688, 0.9613, 0.7085], ["Al", 0.8884, 0.2798, 0.7025], ["Al", 0.6166, 0.4847, 0.3952], ["O", 0.6478, 0.9691, 0.5514], ["O", 0.981, 0.7985, 0.5944], ["Hf", 0.1123, 0.1508, 0.5618], ["O", 0.2178, 0.6596, 0.4043], ["O", 0.7972, 0.2501, 0.3724], ["Al", 0.3207, 0.0379, 0.4946], ["Al", 0.8441, 0.6294, 0.5865], ["O", 0.8191, 0.8251, 0.7707], ["Al", 0.3906, 0.7592, 0.4239], ["O", 0.4378, 0.406, 0.4138], ["Hf", 0.2038, 0.5858, 0.7171], ["Al", 0.4231, 0.5228, 0.7138], ["O", 0.1824, 0.3321, 0.3921], ["O", 0.4653, 0.8221, 0.4799], ["O", 0.5056, 0.3103, 0.5635], ["Al", 0.2328, 0.6423, 0.5521], ["O", 0.5373, 0.067, 0.4309], ["O", 0.1104, 0.2089, 0.2267], ["O", 0.8071, 0.5848, 0.5265], ["Hf", 0.685, 0.0515, 0.3945], ["O", 0.6228, 0.6115, 0.355], ["O", 0.3099, 0.7664, 0.3095], ["Al", 0.8963, 0.7332, 0.7898], ["O", 0.3999, 0.4219, 0.8345], ["Al", 0.506, 0.6044, 0.3101], ["Al", 0.5937, 0.2318, 0.5454], ["O", 0.6782, 0.2018, 0.5912], ["Al", 0.4367, 0.3153, 0.6836], ["O", 0.9564, 0.2018, 0.426], ["Al", 0.5609, 0.2253, 0.4433], ["O", 0.8478, 0.0702, 0.8091], ["Hf", 0.2516, 0.9691, 0.7796], ["O", 0.0934, 0.3265, 0.827], ["O", 0.8668, 0.3071, 0.7679], ["Al", 0.7307, 0.9183, 0.788], ["O", 0.6347, 0.0199, 0.3123], ["O", 0.3512, 0.5607, 0.3402], ["O", 0.2303, 0.9137, 0.4538], ["O", 0.4673, 0.4014, 0.7379], ["O", 0.1385, 0.0447, 0.6176], ["O", 0.1953, 0.0246, 0.5356], ["O", 0.0588, 0.2359, 0.6288], ["O", 0.788, 0.5278, 0.3523], ["Al", 0.736, 0.9034, 0.3032], ["O", 0.6872, 0.0988, 0.2182], ["O", 0.0714, 0.4692, 0.3386], ["O", 0.8991, 0.8347, 0.4845], ["O", 0.3285, 0.5417, 0.7594], ["O", 0.5074, 0.9545, 0.9034], ["O", 0.8646, 0.5892, 0.7583], ["O", 0.6816, 0.3174, 0.4905], ["O", 0.3198, 0.6411, 0.8688], ["O", 0.8122, 0.7773, 0.6641], ["O", 0.2578, 0.2055, 0.6855], ["O", 0.6773, 0.61, 0.5957], ["O", 0.841, 0.8299, 0.308], ["Al", 0.0981, 0.5751, 0.454], ["O", 0.4262, 0.4712, 0.507], ["Al", 0.2799, 0.0682, 0.6575], ["O", 0.713, 0.56, 0.4472], ["O", 0.8854, 0.5254, 0.6154], ["O", 0.9407, 0.7991, 0.3784], ["Al", 0.4296, 0.6338, 0.4957], ["Hf", 0.8142, 0.1158, 0.589], ["Al", 0.7229, 0.1715, 0.2748], ["Al", 0.1026, 0.1881, 0.4304], ["Al", 0.6393, 0.6668, 0.6501], ["O", 0.138, 0.5143, 0.5955], ["Al", 0.2244, 0.6185, 0.3412], ["Al", 0.7307, 0.3551, 0.3463], ["O", 0.4045, 0.6698, 0.559], ["O", 0.0159, 0.4454, 0.6839], ["O", 0.7923, 0.9677, 0.3659], ["Al", 0.9609, 0.2282, 0.7902], ["O", 0.5207, 0.9805, 0.6654], ["O", 0.5636, 0.6807, 0.7036], ["O", 0.7367, 0.0904, 0.4687], ["O", 0.408, 0.2029, 0.4681], ["Hf", 0.4826, 0.4572, 0.5748], ["O", 0.6024, 0.7964, 0.627], ["O", 0.7775, 0.6367, 0.8413], ["O", 0.7991, 0.1557, 0.657], ["Al", 0.9565, 0.9145, 0.6299], ["O", 0.3588, 0.8972, 0.805], ["H", 0.4225, 0.4338, 0.2488], ["H", 0.1041, 0.2031, 0.1926], ["H", 0.7659, 0.0188, 0.2277], ["H", 0.6895, 0.1456, 0.1895], ["H", 0.7147, 0.5391, 0.8337], ["H", 0.7233, 0.6709, 0.8556], ["H", 0.5838, 0.0443, 0.9051], ["H", 0.0886, 0.6226, 0.7948]]}, "definitions": "The barrier for holes is the channel's valence edge less the insulator's, and that for electrons is the insulator's conduction edge less the channel's. By our own rule, the glass's valence edge passes over one filled level for every 20 anions, which in oxides usually puts it 0.2 to 0.7 eV under the highest, and with nitrogen can put it further. Its conduction edge passes over up to as many empty levels that are spread over fewer than ten atoms.", "run_times": ["r²SCAN and HSE06 on the channel in our DFT code, 2 runs (3 to 12 atoms): 24 to 45 s each on 16 vCPUs (AMD EPYC, Intel Xeon).", "melt, quench and vibrations of the glass with PET-MAD, 6 runs (117 atoms): 940 to 1,363 s each on 4 vCPUs (Intel Xeon).", "r²SCAN relaxation of the glass in our DFT code, 6 runs (117 atoms): 84 to 136 s each on 16 vCPUs (AMD EPYC).", "levels of the glass in our DFT code, once with HSE06 and twice with dielectric-dependent PBE0, 6 runs (117 atoms): 218 to 411 s each on 16 vCPUs (AMD EPYC).", "melt and quench of the film with PET-MAD, 16 runs (155 atoms): 2,540 to 5,944 s each on 4 vCPUs (AMD EPYC).", "relaxation of the sheet on the film with PET-MAD and D3, 16 runs (191 atoms): 163 to 2,633 s each on 4 vCPUs (AMD EPYC, Intel Xeon).", "r²SCAN+rVV10 relaxation of the stack in our DFT code, 16 runs (191 atoms): 76 to 162 s each on 16 vCPUs (AMD EPYC, Intel Xeon)."]}